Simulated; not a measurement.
{"formula": "MgFe2Br8", "space_group": "C2/m", "property": "refractive index and optical absorption", "method": {"name": "r²SCAN+U+rVV10 by independent particles, moved to HSE06's gap, without excitons, local fields, phonons or spin–orbit coupling", "program": "dft", "known_error": "We have no test on magnets, and in our tests on 54 other crystals with direct gaps over 1.2 eV, it missed the refractive index measured below the gap by 3% on average."}, "notes": ["In a magnet one shift for all transitions is crude, and those within an ion's own shell, which colour many such crystals, are missing. Local fields would lower the index and the absorption most for light polarised perpendicular to its chains.", "The onsets share the error of HSE06's gap. In our tests on 44 magnetic insulators of 3d metals, HSE06 missed the measured gap, mostly an edge of absorption, by 0.7 eV on average, and was usually too wide.", "The remaining notes are on the crystal's structure and ground state.", "In our tests on five chlorides and bromides, the gap in r²SCAN with a U was up to 1.5 eV too narrow.", "r²SCAN+U+rVV10 can choose the wrong magnetic order, or give one to a crystal that really has none."], "caution": "The crystal's structure or ground state is in some doubt; see the notes after the results.", "structure": {"cell": {"a": 13.39, "b": 7.876, "c": 6.335, "beta": 92.93}, "sites": [["Mg", "2a", 0, 0, 0], ["Fe", "4i", 0.1747, 0, 0.6222], ["Br", "4i", 0.1715, 0, 0.2479], ["Br", "4i", 0.3396, 0, 0.7394], ["Br", "8j", 0.0838, 0.2327, 0.7606]], "relaxed_in": "r²SCAN+U+rVV10 (U = 2.5 eV on Fe)", "starting_structure": "a calculated one from the Open Quantum Materials Database"}, "values": {"refractive_index_at_long_wavelengths": 1.98, "electronic_permittivity": 3.9, "refractive_index_at_589_nm": 2.12, "refractive_index_at_589_nm_by_polarisation": {"along b": 1.99, "at 11° from c": 2.13, "at 14° from a": 2.23}, "birefringence_at_long_wavelengths": 0.153, "birefringence_at_589_nm": 0.239, "abbe_number": 6.4, "onset_of_direct_absorption_at_1_per_μm_eV": 2.91, "onset_above_band_gap_eV": 0.09, "onset_of_direct_absorption_at_10_per_μm_eV": 3.01, "direct_absorption_at_589_nm_per_μm": 0, "efficiency_of_an_ideal_solar_cell_0.5_μm_thick_by_direct_absorption_percent": 5.7}, "ground_state": {"method": "r²SCAN+U+rVV10", "program": "dft", "energy_above_hull_meV_per_atom": 52, "magnetic_order": "antiferromagnetic"}, "notes_on_the_results": {"notes": ["Every transition is moved up by 0.75 eV, which makes the least direct gap 2.85 eV, as in HSE06. The band gap in HSE06 is 2.82 eV, and without phonons nothing is absorbed between the two.", "The transition across r²SCAN+U+rVV10's least direct gap is forbidden or nearly so: its Kane energy 2|p|²/m is under 0.01 eV. No transition at that point up to 3.0 eV higher has a mean Kane energy of 1 eV.", "The polarisations' onsets lie close together: their spread, from where one reaches 1 per μm to where all do, is 0.05 eV.", "Up to 10 eV, the mean ε₂, smoothed by 0.1 eV, has peaks of 5.0 at 3.3 eV, 1.7 at 5.0 eV, 1.6 at 6.6 eV and 5.5 at 9.7 eV.", "Sunlight (AM1.5G) offers 2.9 mA/cm² above the band gap of 2.82 eV, of which a film 500 nm thick on a mirror, with no reflection at its front, absorbs 2.4. With only the radiative loss of a perfect absorber with that gap, a film's efficiency would be 5.7%.", "The remaining notes are on the crystal's structure and ground state.", "The crystal's relaxation moved far from the starting structure."]}, "run_times": {"this_property": ["HSE06 single point with band energies (22 atoms, 18 k-points, bands at 9 k-points, spin-polarised): 94 s on 32 vCPUs (Intel Xeon).", "r²SCAN+U+rVV10 single point with independent-particle optics (22 atoms, 64 k-points, 235 bands, k·p interpolation between the k-points, spin-polarised): 2.5 min on 16 vCPUs (Intel Xeon).", "r²SCAN+U+rVV10 single point with independent-particle optics (22 atoms, 64 k-points, 1 k-point for the optics, 62 empty bands, spin-polarised): 38 s on 16 vCPUs (AMD EPYC).", "Together these used 1.7 vCPU-hours."]}}